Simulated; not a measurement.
{"property": "formation energy and charge levels of a defect in a 2D semiconductor or insulator", "host": "monolayer MoS₂ (2H)", "formula": "MoS2", "defect": "an adatom of La", "symbol": "La_ad", "series": ["Adatoms on monolayer MoS₂, with what is put in changing", "Monolayers with La as an adatom, with the host changing"], "method": "Plane-wave PAW DFT in our DFT code, on a free-standing monolayer that repeats only in its plane, with no symmetry and no vibrations. r²SCAN+rVV10 made 98 rough relaxations in a cell of 48 sites at one k-point, from different sites, remade bonds, random moves and net spins, and from the lowest neutral shapes among 120 relaxations in a learned potential. The search had no starts from the learned potential PET-MAD. In 3,051 other cases its starts gave a neutral form over 0.1 eV (4% of a typical gap) below the other first starts' in 1.0%, and such a form of another defect in 2.4%. That test covered only neutral states. r²SCAN+rVV10 relaxed the lowest few at each charge in the main cell of 108 sites at Γ, and HSE06, which has no dispersion here, relaxed the lowest few of those, and each charge's shape at the next. r²SCAN+rVV10 also tried HSE06's lowest. rev-vdW-DF2 relaxed only r²SCAN+rVV10's lowest, or failing that HSE06's. Each of these three functionals has its own lattice, which is held. Forces were brought under 0.025 eV/Å. The charges from −2 to +2 were tried. The screened hybrid is a single point on HSE06's structure. It is r²SCAN with a share of exact exchange that follows the sheet's calculated screening, from 6% at short range to 100% at long range. Spin–orbit coupling is only in the values that name it, which are single points with any moment along the normal. Each listed charge's lowest state in the main cell was tested by our DFT code's search for lower electronic states. A charged cell is corrected to a lone defect by our own form of the dielectric-slab correction (after Komsa and others, Phys. Rev. X 4, 031044), with r²SCAN+rVV10's static polarisabilities and the far atoms' potentials.", "lab_check_and_known_error": "This kind missed its lab check for levels, sites and ionisation energies, and passed it for the type of doping. The levels were measured by tunnelling in Mo and W dichalcogenides on substrates, while these sheets are free, and are themselves uncertain by 0.1 to 0.35 eV. With spin–orbit shifts added, HSE06's one-electron levels missed 21 measured depths by 0.30 eV on average (14% of the gap, against a mark of 10%), mostly by being shallower, and ordered 87% of clearly different pairs rightly. Its charge transition levels missed 12 by 0.29 eV (15%), the screened hybrid's by 0.27 (14%), and both ordered only 55% rightly. HSE06 had the measured type of doping in 24 of 26 cases, and the site, shape or spin in 10 of 14, some of them measured on thicker crystals, and two hosts' ionisation energies missed by 3% on average. Before doubtful measurements were set aside those were 25 of 29, 10 of 15 and, for three hosts, 6%. No formation energy was checked against a measurement. In r²SCAN+rVV10, and mostly in Mo and W dichalcogenides, a cell about twice as large moved formation energies and levels by 0.02 eV on average (under 1% of the mean energy or gap), though a shallow carrier's can move by 0.2. In that functional VASP repeated 49 formation energies to 0.02 eV on average (0.7% of their mean size), and 99 levels to under 0.01 eV (0.3% of the gap). In 59 cases from across this kind, a search with three times the starts found an HSE06 state that was over 0.1 eV lower (4% of a typical gap) at 10 of 195 charges, by up to 0.85 eV, though at none in a Mo or W dichalcogenide.", "definitions": "A defect counts as named while its guests stay near their sites and no other atom leaves its own by most of a bond. Other defects of the same atoms, such as swaps, weren't searched in full. Charge transition levels are thermodynamic, between the lowest shapes and spins found at each charge, and include the weakly screened energy of charging a sheet in vacuum. Of the band gaps, only the screened hybrid's and G₀W₀'s have that energy too, so a level just beyond another method's edge (a negative depth) can be inside a free sheet's gap. The screened hybrid's depths can be a few tenths of an eV too large, as its gap is mostly wider than G₀W₀'s and lacks spin–orbit coupling. A substrate or a dielectric would narrow the gap, and make donors and acceptors shallower. A carrier spreads over the cell if its mean weight on the outer half of the atoms is over 60% of that on all. A charge that is only such a carrier isn't counted, and a method that doesn't hold a charge has no value for its levels. A defect that is positive at mid-gap acts as a donor, and one that is negative as an acceptor, while a neutral one may still be a deep trap. There two charges are given where a level lies within 0.1 eV, and a neutral defect's spread carrier counts as given up. The screening length is 2π times the in-plane polarisability. One-electron levels are Kohn–Sham eigenvalues above that method's valence band, aligned by the far atoms with no charge correction. They're among the ten bands on either side of the last filled one, less those that spread over the cell. Without spin or spin–orbit coupling each holds two electrons. HSE06's solid reservoirs have r²SCAN+rVV10's cells, which are scaled to its own minimum unless they hold layers, chains or molecules. In a limit that is rich in one of the host's elements, the monolayer sets the other's, and no further compound is considered. A method in which the monolayer is unstable against its elements has no such limits. Heights count from the bent sheet, and nearest atoms are in Å from the defect's middle, with z along the normal. Moments are Hirshfeld's. A small v is a vacancy.", "notes": ["La_ad(0) is counted, in r²SCAN+rVV10 and the runs that start from it, with a net spin of 1 μB and another shape. There: One La lies 1.66 Å beyond the sheet's outer plane of atoms, in a hollow, with 3 S at 2.55 (×2) and 2.58 Å and 3 Mo at 3.60 and 3.66 (×2) Å.", "La_ad(0) has another spin within 0.05 eV in HSE06, so its spin is undecided.", "At the charge -2, r²SCAN+rVV10 didn't hold a further electron at the defect.", "The charge +3 wasn't tried, and may be stable too.", "In the screened hybrid the charge -1 is stable over less than 0.15 eV, which is within the method's error."], "host_values": {"lattice_constants_Å": {"HSE06": [3.15], "r²SCAN+rVV10": [3.172], "rev-vdW-DF2": [3.17]}, "bonds_in_HSE06_Å": {"Mo–S": [2.39]}, "band_gap_eV": {"HSE06": 2.22, "screened hybrid": 2.75, "r²SCAN+rVV10": 1.77, "rev-vdW-DF2": 1.73, "r²SCAN+rVV10 with spin–orbit coupling": 1.73, "G₀W₀ from r²SCAN, on HSE06's structure": 2.49}, "valence_band_from_the_vacuum_eV": {"HSE06": -6.38, "screened hybrid": -6.66, "r²SCAN+rVV10": -6.16, "rev-vdW-DF2": -6.16, "r²SCAN+rVV10 with spin–orbit coupling": -6.12}, "static_screening_length_in_r²SCAN+rVV10_Å": 42.2, "formation_energy_eV_per_formula_unit": {"HSE06": -2.92, "r²SCAN+rVV10": -2.78, "rev-vdW-DF2": -2.68}}, "formation_energy_when_neutral_eV": {"caution": "Some of these results are doubtful; see the notes after them.", "from double-hcp La": {"HSE06": 1.3, "r²SCAN+rVV10": 1.11, "rev-vdW-DF2": 1.2}, "notes_on_the_results": {"caution": ["At the charge 0, r²SCAN+rVV10 has another shape or spin than HSE06, and rev-vdW-DF2 starts from that."]}}, "energy_released_as_the_free_neutral_atom_joins_the_sheet_eV": {"HSE06": 2.61, "r²SCAN+rVV10": 3.12, "rev-vdW-DF2": 3.17}, "charge_with_the_Fermi_level_at_mid_gap": {"HSE06": "+1", "screened hybrid": "+1", "r²SCAN+rVV10": "+1", "rev-vdW-DF2": "+1"}, "charges_stable_within_the_gap": {"HSE06": [2, 1, 0], "screened hybrid": [2, 1, 0, -1]}, "charge_transition_levels": [{"transition": "(+2/+1)", "from_the_vacuum_eV": {"HSE06": -5.82, "screened hybrid": -5.89, "r²SCAN+rVV10": -5.94, "rev-vdW-DF2": -6.04, "r²SCAN+rVV10 with spin–orbit coupling": -5.94}, "above_the_valence_band_eV": {"HSE06": 0.56, "screened hybrid": 0.77, "r²SCAN+rVV10": 0.22, "rev-vdW-DF2": 0.12, "r²SCAN+rVV10 with spin–orbit coupling": 0.19}, "below_the_conduction_band_eV": {"HSE06": 1.66, "screened hybrid": 1.98, "r²SCAN+rVV10": 1.54, "rev-vdW-DF2": 1.61, "r²SCAN+rVV10 with spin–orbit coupling": 1.54}}, {"transition": "(+1/0)", "caution": "Some of these results are doubtful; see the notes after them.", "from_the_vacuum_eV": {"HSE06": -4.69, "screened hybrid": -4.69, "r²SCAN+rVV10": -4.79, "rev-vdW-DF2": -5.01, "r²SCAN+rVV10 with spin–orbit coupling": -4.79}, "above_the_valence_band_eV": {"HSE06": 1.69, "screened hybrid": 1.97, "r²SCAN+rVV10": 1.37, "rev-vdW-DF2": 1.15, "r²SCAN+rVV10 with spin–orbit coupling": 1.34}, "below_the_conduction_band_eV": {"HSE06": 0.53, "screened hybrid": 0.79, "r²SCAN+rVV10": 0.4, "rev-vdW-DF2": 0.57, "r²SCAN+rVV10 with spin–orbit coupling": 0.39}, "notes_on_the_results": {"caution": ["At the charge 0, r²SCAN+rVV10 has another shape or spin than HSE06, and rev-vdW-DF2 starts from that."]}}, {"transition": "(0/-1)", "caution": "Some of these results are doubtful; see the notes after them.", "from_the_vacuum_eV": {"HSE06": -3.87, "screened hybrid": -3.99, "r²SCAN+rVV10": -4.11, "rev-vdW-DF2": -4.24, "r²SCAN+rVV10 with spin–orbit coupling": -4.11}, "above_the_valence_band_eV": {"HSE06": 2.51, "screened hybrid": 2.67, "r²SCAN+rVV10": 2.05, "rev-vdW-DF2": 1.92, "r²SCAN+rVV10 with spin–orbit coupling": 2.01}, "below_the_conduction_band_eV": {"HSE06": -0.29, "screened hybrid": 0.08, "r²SCAN+rVV10": -0.28, "rev-vdW-DF2": -0.19, "r²SCAN+rVV10 with spin–orbit coupling": -0.28}, "notes_on_the_results": {"caution": ["At the charge 0, r²SCAN+rVV10 has another shape or spin than HSE06, and rev-vdW-DF2 starts from that."]}}], "agreement_of_the_methods": "HSE06, r²SCAN+rVV10 and rev-vdW-DF2 agree on the sign of the formation energy from the elements, and span 0.19 eV, or 15% of the largest. HSE06, screened hybrid, r²SCAN+rVV10 and rev-vdW-DF2 agree on its charge at mid-gap. From the vacuum, the 4 functionals' (+2/+1) levels span 0.22 eV, or 10% of HSE06's gap. From the vacuum, the 4 functionals' (+1/0) levels span 0.32 eV, or 14% of HSE06's gap. From the vacuum, the 4 functionals' (0/-1) levels span 0.37 eV, or 17% of HSE06's gap.", "states": [{"charge": 2, "method": "HSE06", "net_spin_μB": 1, "structure": "One La lies 2.04 Å beyond the sheet's outer plane of atoms, in line with a site of Mo along the normal, with 3 S at 2.72 and 2.78 (×2) Å and 1 Mo at 3.54 Å.", "largest_moments_μB": ["La 0.66", "Mo 0.08", "Mo 0.08", "S 0.06"], "Bader_charges_e": ["La +1.66"], "one_electron_levels_in_the_gap_eV": {"HSE06": ["0.93: up, filled, 59% on La, 24% on S, 17% on Mo", "1.86: up, empty, 40% on La, 30% on Mo, 30% on S", "2.07: up, empty, 76% on Mo, 22% on S", "2.00: down, empty, 35% on Mo, 33% on La, 32% on S", "2.08: down, empty, 78% on Mo, 20% on S", "2.18: down, empty, 45% on Mo, 35% on S, 20% on La"], "r²SCAN+rVV10 with spin–orbit coupling": ["0.84: filled", "1.29: empty", "1.32: empty", "1.36 (×2): empty", "1.39 (×2): empty", "1.47: empty", "1.50: empty", "1.56 (×3): empty", "1.61 (×3): empty", "1.65 (×3): empty", "1.68: empty"]}, "charge_correction_eV": 3.99, "nearest_atoms": ["La 0.00 0.00 3.64", "S 1.59 -0.92 1.63", "S -0.02 1.90 1.62", "S -1.65 -0.93 1.62", "Mo -0.03 0.02 0.10"], "next_states_found": [{"higher_by_eV": {"HSE06": 0.31}, "net_spin_μB": 1, "structure": "One La lies 1.74 Å beyond the sheet's outer plane of atoms, in a hollow, with 3 S at 2.57 (×2) and 2.69 Å and 3 Mo at 3.62 and 3.76 (×2) Å."}]}, {"charge": 1, "method": "HSE06", "net_spin_μB": 2, "structure": "One La lies 2.02 Å beyond the sheet's outer plane of atoms, in line with a site of Mo along the normal, with 3 S at 2.72 Å and 1 Mo at 3.54 Å.", "largest_moments_μB": ["La 0.94", "Mo 0.12", "Mo 0.12", "Mo 0.12", "Mo 0.12", "Mo 0.12", "Mo 0.12"], "Bader_charges_e": ["La +1.46"], "one_electron_levels_in_the_gap_eV": {"HSE06": ["1.50 (×2): up, filled, 42% on La, 30% on S, 28% on Mo"], "r²SCAN+rVV10 with spin–orbit coupling": ["1.28 (×2): filled"]}, "charge_correction_eV": 1.16, "nearest_atoms": ["La 0.00 0.00 3.59", "S 0.00 1.85 1.60", "S 1.60 -0.93 1.60", "S -1.60 -0.93 1.60", "Mo 0.00 0.00 0.05"], "next_states_found": [{"higher_by_eV": {"HSE06": 0.29}, "net_spin_μB": 2, "structure": "One La lies 1.67 Å beyond the sheet's outer plane of atoms, in a hollow, with 3 S at 2.57 Å and 3 Mo at 3.64 Å."}, {"higher_by_eV": {"HSE06": 0.33}, "net_spin_μB": 0, "structure": "One La lies 1.66 Å beyond the sheet's outer plane of atoms, with 4 S at 2.49, 2.59, 2.73 and 3.65 Å and 3 Mo at 3.53, 3.68 and 3.85 Å. Of the host's atoms, these have drawn apart: Mo–S from 2.39 to 3.04 Å. The sheet bends by 0.1 Å across the cell."}]}, {"charge": 0, "method": "HSE06", "net_spin_μB": 3, "structure": "One La lies 1.96 Å beyond the sheet's outer plane of atoms, in line with a site of Mo along the normal, with 3 S at 2.68 and 2.70 (×2) Å and 1 Mo at 3.49 Å.", "largest_moments_μB": ["La 0.93", "Mo 0.57", "Mo 0.20", "Mo 0.20", "Mo 0.13", "Mo 0.13", "Mo 0.12"], "Bader_charges_e": ["La +1.42"], "one_electron_levels_in_the_gap_eV": {"HSE06": ["1.56: up, filled, 64% on Mo, 33% on S", "1.64 (×2): up, filled, 40% on La, 31% on S, 30% on Mo", "0.11: down, filled, 71% on Mo, 28% on S"], "r²SCAN+rVV10 with spin–orbit coupling": ["1.33: filled", "1.38 (×2): filled", "1.70: empty"]}, "nearest_atoms": ["La 0.00 0.00 3.53", "S 0.00 1.90 1.63", "S -1.58 -0.99 1.58", "S 1.58 -0.99 1.58", "Mo 0.00 0.08 0.04"], "next_states_found": [{"higher_by_eV": {"HSE06": 0.03}, "net_spin_μB": 1, "structure": "One La lies 1.96 Å beyond the sheet's outer plane of atoms, in line with a site of Mo along the normal, with 3 S at 2.68 and 2.71 (×2) Å and 1 Mo at 3.50 Å. Its moments are opposed (a broken-symmetry state), so this isn't a true gap between multiplets."}, {"higher_by_eV": {"HSE06": 0.06}, "net_spin_μB": 1, "structure": "One La lies 1.98 Å beyond the sheet's outer plane of atoms, in line with a site of Mo along the normal, with 3 S at 2.72 Å and 1 Mo at 3.51 Å."}]}, {"charge": -1, "method": "HSE06", "net_spin_μB": 0, "structure": "One La lies 1.61 Å beyond the sheet's outer plane of atoms, in a hollow, with 3 S at 2.53 Å and 3 Mo at 3.57 Å.", "Bader_charges_e": ["La +1.61"], "one_electron_levels_in_the_gap_eV": {"HSE06": ["0.16: filled, 71% on Mo, 29% on S", "1.60 (×2): filled, 54% on Mo, 37% on S, 9% on La"], "r²SCAN+rVV10 with spin–orbit coupling": ["1.44 (×2): filled", "1.47 (×2): filled"]}, "charge_correction_eV": 0.51, "nearest_atoms": ["La 0.00 0.00 3.28", "S 1.81 1.05 1.87", "S -1.82 1.05 1.87", "S 0.00 -2.10 1.86", "Mo 0.00 1.70 0.15", "Mo 1.47 -0.85 0.15", "Mo -1.48 -0.85 0.15"]}], "lowest_neutral_shapes_of_the_search": [{"method": "r²SCAN+rVV10, roughly, in the small cell", "above_the_lowest_eV": 0.0, "net_spin_μB": 1, "structure": "One La lies 1.64 Å beyond the sheet's outer plane of atoms, in a hollow, with 3 S at 2.55 (×2) and 2.57 Å and 3 Mo at 3.60, 3.63 and 3.66 Å."}, {"method": "r²SCAN+rVV10, roughly, in the small cell", "above_the_lowest_eV": 0.04, "net_spin_μB": 3, "structure": "One La lies 1.94 Å beyond the sheet's outer plane of atoms, in line with a site of Mo along the normal, with 3 S at 2.65 (×2) and 2.73 Å and 1 Mo at 3.49 Å."}, {"method": "r²SCAN+rVV10, roughly, in the small cell", "above_the_lowest_eV": 0.23, "net_spin_μB": 1, "structure": "One La lies 1.80 Å beyond the sheet's outer plane of atoms, in line with a site of Mo along the normal, with 3 S at 2.57 and 2.67 (×2) Å and 1 Mo at 3.45 Å. Of the host's atoms, these have drawn apart: Mo–S from 2.40 to 3.13 Å."}, {"method": "r²SCAN+rVV10, roughly, in the small cell", "above_the_lowest_eV": 0.35, "net_spin_μB": 3, "structure": "One La lies 1.99 Å beyond the sheet's outer plane of atoms, in a hollow, with 3 S at 2.71 (×2) and 2.73 Å and 3 Mo at 4.04 (×2) and 4.06 Å."}], "run_times": ["r²SCAN+rVV10 single point in our DFT code (48 atoms): 16 s on 4 vCPUs (AMD EPYC).", "r²SCAN+rVV10 rough relaxations of the search, up to eight in turn, in our DFT code, 16 runs (49 atoms): 347 to 6,314 s each on 4 vCPUs (AMD EPYC 9755).", "relaxations with a learned potential, and not DFT (49 atoms): 3 s on one shared H100.", "r²SCAN+rVV10 single point in our DFT code, 6 runs (108 to 109 atoms): 25 to 230 s each on 16 vCPUs (AMD EPYC, AMD EPYC 9755, Intel Xeon 6975P-C).", "r²SCAN+rVV10 relaxation in our DFT code, 18 runs (109 atoms): 89 to 1,753 s each on 16 vCPUs (AMD EPYC 9755, Intel Xeon 6975P-C, Intel Xeon Platinum 8488C).", "HSE06 single point in our DFT code (108 atoms): 13 s on one H200.", "HSE06 relaxation in our DFT code, 13 runs (109 atoms): 13 to 31 s each on one H100.", "HSE06 search for a lower electronic state in our DFT code, 4 runs (109 atoms): 28 to 52 s each on one H100.", "r²SCAN+rVV10 search for a lower electronic state in our DFT code, 6 runs (109 atoms): 309 to 786 s each on 16 vCPUs (AMD EPYC 9755).", "screened hybrid single point in our DFT code (108 atoms): 22 s on one H200.", "screened hybrid single point with a search for a lower electronic state in our DFT code, 4 runs (109 atoms): 40 to 100 s each on one H100.", "rev-vdW-DF2 single point in our DFT code (108 atoms): 21 s on 16 vCPUs (AMD EPYC).", "rev-vdW-DF2 relaxation with a search for a lower electronic state in our DFT code, 4 runs (109 atoms): 98 to 277 s each on 16 vCPUs (AMD EPYC 9755, Intel Xeon 6975P-C).", "r²SCAN+rVV10 spin–orbit single point in our DFT code (108 atoms): 10 s on one H200.", "r²SCAN+rVV10 spin–orbit single point with a search for a lower electronic state in our DFT code, 4 runs (109 atoms): 21 to 38 s each on one H100."]}